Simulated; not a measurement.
{"material": "YRh3Si2", "space_group": "P6/mmm (191)", "method": "Plane-wave PAW DFT in our DFT code, on a perfect, fully ordered crystal, which may really be disordered, or stable only at another pressure or temperature. The main method, r²SCAN, relaxed it at 0 K within its space group, and searched its primitive cell for a lower electronic or magnetic state. Its Fermi surface is in r²SCAN, PBEsol, LAK (the meta-GGA of Lebeda, Aschebrock and Kümmel), HSE06 and r²SCAN with spin–orbit coupling, all from that structure and any moments, with no further search. Spin–orbit coupling is left out unless it's named. The interpolated bands were cut into sheets at a row of energies, for a thermal mean at 295 K, and Chambers's formula was summed over the electrons' semiclassical orbits on them, without magnetic breakdown. Except in any section on phonons, the scattering isn't calculated. Every state is assumed to have either the same mean free path λ or the same relaxation time, whose size then cancels from the weak-field Hall coefficient. In r²SCAN with spin–orbit coupling the sheets are the program's coarser ones, since the run with the usual ones failed. The Hall tensors for assumed scattering in r²SCAN with spin–orbit coupling, at 295 K, and any bands' parts of them, come instead from further runs, in which our own code summed the weak-field limit of Chambers's formula over the sheets' triangles, with no orbits. Those sheets were cut at the usual accuracy, though in r²SCAN with spin–orbit coupling without the program's optional refinement.", "definitions": "The Hall tensor R is that of E = (R B) × J, and is negative for electrons. Its mean is a third of its trace. The Hall density is 1/|eR|, from that mean, and counts the carriers only for a single round pocket. ρλ is the resistivity times an equal path, and its mean is that of the mean conductivity. The Hall mobility is the size of the mean R over the mean resistivity, so in an anisotropic metal it mixes directions. It's left out where the anisotropy is extreme, or puts it above the mobility for every choice of axes. The ballistic conductance is per area of the named plane. x lies along a, y in the plane of a and b, and z at right angles to both.", "tests": "Our tests, as shares of a Hall tensor's largest component (or of 0.5e-10 m³/C, if that is more), for assumed scattering: in the main method, finer meshes and sheets moved about 4,000 metals' tensors at 0 K by a median 0.3%, about one in 100 by over 10%, and the worst by 56%. Our own sum over the triangles stands in for the orbits where the usual sheets failed, where ρλ differs over tenfold between directions, or where the tensors at 0 and 295 K lie very far apart. In PBEsol, VASP with BoltzTraP2 repeated 131 cells of up to 8 atoms within a median 2.5% for equal paths and 5% for equal times, though a tenth were over about 20% off, and the worst 73%. The finer settings moved the mean transverse magnetoresistance at 100 T nm by a median 0.3% of itself and up to 20%, where it's over 0.001%. HSE06's k-mesh is twice as coarse as the others', and neither it nor the phonons' meshes were tested.", "lab_check": "Our Hall coefficients missed their lab check, which was fixed beforehand for equal paths. In 15 nonmagnetic compounds at room temperature, two of them silicides and none an aluminide, the main method's differed from the measured ones by a median 59%, with one sign wrong, and 5 of 14 elements' signs were wrong too. For equal times the compounds' differed by 57%, with no sign wrong. With the phonons' own scattering they differed by 39%, with no sign wrong, in the 14 that gave a value. Most of the measurements are of films or were read off figures, and three doubtful ones were left out. Other studies of three of our worst misses, which we looked for only afterwards, differ from those used by up to tenfold and lie nearer to ours, so these figures may overstate our errors up to twofold.", "doubts": ["Some of these results are doubtful; see the notes after them."], "with_the_phonons'_scattering": "Its phonons weren't calculated, so its stability is unchecked too.", "Hall_coefficient_at_295_K_for_assumed_scattering_1e-10_m3_C": {"r²SCAN": {"equal_mean_free_paths": {"field along a": 0.122, "field along c": -11.1, "mean": -3.6}, "equal_relaxation_times": {"field along a": 1.11, "field along c": -7.12, "mean": -1.63}}, "PBEsol": {"equal_mean_free_paths": {"field along a": -0.888, "field along c": -10.7, "mean": -4.15}, "equal_relaxation_times": {"field along a": 0.677, "field along c": -6.64, "mean": -1.76}}, "LAK": {"equal_mean_free_paths": {"field along a": 0.254, "field along c": -11.3, "mean": -3.61}, "equal_relaxation_times": {"field along a": 1.29, "field along c": -7.59, "mean": -1.67}}, "HSE06": {"equal_mean_free_paths": {"field along a": 1.17, "field along c": -13.7, "mean": -3.79}, "equal_relaxation_times": {"field along a": 2.34, "field along c": -7.62, "mean": -0.978}}, "r²SCAN with spin–orbit coupling": {"equal_mean_free_paths": {"field along a": -0.068, "field along c": -11.1, "mean": -3.75}, "equal_relaxation_times": {"field along a": 1.11, "field along c": -7.31, "mean": -1.7}}}, "its_mean_for_equal_paths": {"sign": "All 5 methods with a value have it negative, though they share that assumption.", "range_across_methods_1e-10_m3_C": 0.55, "as_percent_of_their_mean_size": 15.0}, "from_that_mean": {"r²SCAN": {"sign": "as of electrons", "Hall_density_1e22_per_cm3": 1.73, "Hall_density_per_atom": 0.275, "Hall_mobility_for_each_nm_of_path_cm2_V_s": 2.15}, "PBEsol": {"sign": "as of electrons", "Hall_density_1e22_per_cm3": 1.5, "Hall_density_per_atom": 0.239, "Hall_mobility_for_each_nm_of_path_cm2_V_s": 2.43}, "LAK": {"sign": "as of electrons", "Hall_density_1e22_per_cm3": 1.73, "Hall_density_per_atom": 0.274, "Hall_mobility_for_each_nm_of_path_cm2_V_s": 2.15}, "HSE06": {"sign": "as of electrons", "Hall_density_1e22_per_cm3": 1.65, "Hall_density_per_atom": 0.261, "Hall_mobility_for_each_nm_of_path_cm2_V_s": 2.32}, "r²SCAN with spin–orbit coupling": {"sign": "as of electrons", "Hall_density_1e22_per_cm3": 1.67, "Hall_density_per_atom": 0.264, "Hall_mobility_for_each_nm_of_path_cm2_V_s": 2.22}}, "by_band_in_r²SCAN_for_equal_paths": {"about": "The bands near the Fermi level, upwards in energy, but for those with next to no part. Two that a screw axis sticks together on a face of the zone count as one.", "bands": [{"percent_of_the_conductivity": 40.5, "part_of_the_mean_Hall_coefficient_1e-10_m3_C": 0.001}, {"percent_of_the_conductivity": 38.7, "part_of_the_mean_Hall_coefficient_1e-10_m3_C": 1.06}, {"percent_of_the_conductivity": 20.8, "part_of_the_mean_Hall_coefficient_1e-10_m3_C": -4.67}]}, "magnetoresistance": {"about": "The rise of the resistivity in a field, in % and to no finer than 0.001, for equal paths. It depends only on the field times the path. A mean is over fields and currents along x, y and z. These values have no lab check.", "transverse_mean": {"r²SCAN": {"100 T nm": 1.8, "1000 T nm": 32.0}, "PBEsol": {"100 T nm": 1.6, "1000 T nm": 31.0}, "LAK": {"100 T nm": 1.8, "1000 T nm": 31.0}, "HSE06": {"100 T nm": 2.0, "1000 T nm": 33.0}, "r²SCAN with spin–orbit coupling": {"100 T nm": 1.7, "1000 T nm": 31.0}}, "longitudinal_mean": {"r²SCAN": {"100 T nm": 0.67, "1000 T nm": 12.0}, "PBEsol": {"100 T nm": 0.62, "1000 T nm": 12.0}, "LAK": {"100 T nm": 0.68, "1000 T nm": 12.0}, "HSE06": {"100 T nm": 0.69, "1000 T nm": 12.0}, "r²SCAN with spin–orbit coupling": {"100 T nm": 0.61, "1000 T nm": 12.0}}, "in_r²SCAN_at_100_T_nm": {"field along x": {"current along x": 0.93, "current along y": 2.3, "current along z": 1.9}, "field along y": {"current along x": 2.3, "current along y": 0.97, "current along z": 1.9}, "field along z": {"current along x": 1.1, "current along y": 1.1, "current along z": 0.11}}}, "Fermi_surface": {"r²SCAN": {"rho_lambda_1e-16_ohm_m2": {"along a": 38.9, "along c": 7.87, "mean": 16.8}, "mean_speed_1e5_m_s": 8.56, "ballistic_conductance_1e15_S_m2": {"(0001)": 0.716, "(10-10)": 0.252, "(11-20)": 0.257, "(10-11)": 0.596}}, "PBEsol": {"rho_lambda_1e-16_ohm_m2": {"along a": 38.8, "along c": 8.04, "mean": 17.1}, "mean_speed_1e5_m_s": 8.06, "ballistic_conductance_1e15_S_m2": {"(0001)": 0.703, "(10-10)": 0.253, "(11-20)": 0.258, "(10-11)": 0.586}}, "LAK": {"rho_lambda_1e-16_ohm_m2": {"along a": 39.2, "along c": 7.83, "mean": 16.8}, "mean_speed_1e5_m_s": 8.65, "ballistic_conductance_1e15_S_m2": {"(0001)": 0.719, "(10-10)": 0.251, "(11-20)": 0.255, "(10-11)": 0.598}}, "HSE06": {"rho_lambda_1e-16_ohm_m2": {"along a": 42.6, "along c": 7.33, "mean": 16.4}, "mean_speed_1e5_m_s": 10.1, "ballistic_conductance_1e15_S_m2": {"(0001)": 0.76, "(10-10)": 0.239, "(11-20)": 0.243, "(10-11)": 0.625}}, "r²SCAN with spin–orbit coupling": {"rho_lambda_1e-16_ohm_m2": {"along a": 38.9, "along c": 7.92, "mean": 16.9}, "mean_speed_1e5_m_s": 8.43, "ballistic_conductance_1e15_S_m2": {"(0001)": 0.711, "(10-10)": 0.252, "(11-20)": 0.256, "(10-11)": 0.593}}}, "at_0_K": {"Hall_coefficient_1e-10_m3_C": {"r²SCAN": {"equal_mean_free_paths": {"field along a": -0.141, "field along c": -11.3, "mean": -3.85}, "equal_relaxation_times": {"field along a": 0.854, "field along c": -7.36, "mean": -1.88}}}, "largest_change_of_a_component_with_finer_meshes_and_sheets_in_r²SCAN": {"equal_mean_free_paths": {"1e-10_m3_C": 0.067, "percent_of_the_largest_component": 0.6}, "equal_relaxation_times": {"1e-10_m3_C": 0.044, "percent_of_the_largest_component": 0.6}}}, "copper_calculated_likewise": {"Hall_coefficient_at_295_K_1e-10_m3_C": {"with_the_phonons'_scattering": {"r²SCAN": -0.399, "PBEsol": -0.389, "RPBE": -0.477}, "equal_mean_free_paths": {"r²SCAN": -0.357, "PBEsol": -0.358, "LAK": -0.35, "HSE06": -0.375}, "equal_relaxation_times": {"r²SCAN": -0.452, "PBEsol": -0.453, "LAK": -0.444, "HSE06": -0.472}}, "transverse_magnetoresistance_at_100_T_nm_percent": {"r²SCAN": 0.027, "PBEsol": 0.027, "LAK": 0.027, "HSE06": 0.028}}, "structure_in_r²SCAN": {"conventional_cell": {"lengths_A": [5.4949, 5.4949, 3.6396], "angles_deg": [90.0, 90.0, 120.0]}, "primitive_vectors_A": [[5.4949, 0.0, 0.0], [-2.7474, 4.7587, 0.0], [0.0, 0.0, 3.6396]], "fractional_sites": [["Y", 0.0, 0.0, 0.0], ["Rh", 0.5, 0.0, 0.5], ["Rh", 0.0, 0.5, 0.5], ["Rh", 0.5, 0.5, 0.5], ["Si", 0.3333, 0.6667, 0.0], ["Si", 0.6667, 0.3333, 0.0]]}, "notes_on_the_results": {"doubts": ["In HSE06 the program warned of a possible lower state, with a gap or unpaired spins, though true metals can get that warning too. None was searched for.", "In r²SCAN its ρλ differs 4.9-fold between directions, so a polycrystal's Hall coefficient can lie far from this mean."]}, "run_times": ["r²SCAN relaxation of the crystal, with a search for lower electronic states, in our DFT code (6 atoms): 29 s on 32 vCPUs (AMD EPYC).", "r²SCAN Fermi sheets at 295 K, with their orbits in a magnetic field, in our DFT code (6 atoms): 244 s on 16 vCPUs (Intel Xeon).", "r²SCAN Fermi sheets at 0 K, with their orbits in a magnetic field, in our DFT code, 2 runs (6 atoms): 20 to 55 s each on 16 vCPUs (AMD EPYC, Intel Xeon).", "PBEsol Fermi sheets at 295 K, with their orbits in a magnetic field, in our DFT code (6 atoms): 249 s on 16 vCPUs (AMD EPYC 9755).", "LAK Fermi sheets at 295 K, with their orbits in a magnetic field, in our DFT code (6 atoms): 271 s on 16 vCPUs (AMD EPYC 9755).", "HSE06 Fermi sheets at 295 K, with their orbits in a magnetic field, in our DFT code (6 atoms): 471 s on 16 vCPUs (AMD EPYC 9755).", "r²SCAN with spin–orbit coupling Fermi sheets at 295 K, with their orbits in a magnetic field, in our DFT code, in which at least one calculation stopped for want of memory: 65 s on 16 vCPUs (AMD EPYC 9755).", "r²SCAN with spin–orbit coupling Fermi sheets at 295 K, with their orbits in a magnetic field, in our DFT code (6 atoms): 45 s on 16 vCPUs (Intel Xeon).", "r²SCAN with spin–orbit coupling Fermi sheets at 295 K, for the sum over their triangles, in our DFT code (6 atoms): 109 s on 16 vCPUs (Intel Xeon)."]}